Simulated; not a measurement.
{"property": "energy of a planar fault", "host": "CdS", "host_structure": "wurtzite", "fault": "I2 stacking fault on (0 0 0 1)", "series": ["The I2 stacking fault on (0 0 0 1) in wurtzite crystals", "Planar faults in wurtzite CdS"], "definition": "The energy is the excess over the perfect crystal, for each unit of the fault's area.", "method": "r²SCAN, with plane waves and PAW, in a periodic cell of 28 atoms with no vacuum, and one fault in its 47 Å. The stacking defines the structure, so none was searched for. The atoms and the cell relaxed along the normal, keeping the threefold symmetry. The plane waves faded out smoothly about a cutoff of 390 eV, with Gaussian smearing of 0.01 eV, and energies are taken to zero width. It was relaxed on 7×7×1 (generalised) k-points, and its energy is on 11×11×1 (generalised). The DFT code's search for lower electronic states ran on each final structure, and included magnetic ones. HSE06, PBEsol and LDA repeated it as single points on r²SCAN's structures, at 300, 300 and 300 eV. The structures were scaled by 0.991 for PBEsol and 0.979 for LDA, which brings the pure host to that functional's own volume. HSE06 took the coarser mesh, and its energies add r²SCAN's change from that to the finer one. TASK gave band edges alone. There is no spin–orbit coupling, and no vibration or temperature. Neighbours are listed out to 3.10 Å, or to 1.22 times the nearest one's distance if that is more.", "known_errors": "Against measured intrinsic, I2 and single Shockley faults in 20 semiconductors, the median error was 10% (6 mJ/m²) in r²SCAN, 11% in HSE06, 18% in PBEsol and 29% in LDA. r²SCAN missed by a factor of 1.7 to 4.6 in ZnO, where it was low, and in GaN, InN, BeO, ZnS and ZnSe, where it was high. Other stackings' energies weren't checked. Cells half as long again moved 14 faults' energies by 1.2 mJ/m² (0.5%) on average, and at most by 9 (2.5%).", "fault_energy_mJ_per_m2": {"r2SCAN": 12.2, "HSE06": 12.0, "PBEsol": 7.4, "LDA": 4.6}, "agreement": "The methods agree on the sign. They span 7.6, or 84% of their mean size.", "beyond_DFT": {"about": "The random-phase approximation on r²SCAN's orbitals, in the DFT code, for unrelaxed and evenly spaced layers in a cell of 16 atoms, on 8×8×2 k-points, at 570 eV with screening to 300. The estimate adds its difference from r²SCAN there to r²SCAN's relaxed energy. On 19 measured faults such estimates had a median error of 16% (4 mJ/m²), against about 10% for r²SCAN.", "in_that_cell_mJ_per_m2": {"r2SCAN": 12.3, "RPA": 14.3}, "RPA_estimate_mJ_per_m2": 14.3}, "band_edges": {"about": "These are one-electron levels of the repeated cell, with no exciton. Each shift is from the perfect crystal's edge, aligned by the atoms' potentials midway between faults, and a narrowing over the gap means that the bands overlap. r²SCAN looked for the edges at the crystal's valleys and along lines of the plane's zone, and the other functionals took its best k-points, which are in the cell's first two reciprocal vectors. A share is a level's within 8 Å of a fault's middle, where 36% of the atoms lie. A level that the fault binds weakly or repels depends on the faults' spacing, and on the field that their steps of potential leave between them. A shift away from the gap comes from the repetition, and a lone fault has none. Against 12 measured falls of an exciton's energy at stacking faults, HSE06's narrowing had a median error of 23% (0.03 eV). It was within 15% for six of seven faults in 4H-SiC and 78% too large for the (4,1) fault, and 31 to 52% too small in GaN, ZnO and GaAs. Other boundaries' levels weren't checked. Cells half as long again moved five narrowings by 0.02 eV (14%) on average, and more than doubled 3C-SiC's, which is polar.", "HSE06": {"perfect_gap_eV": 2.194, "narrowing_eV": 0.023, "last_filled_level": {"shift_eV": 0.006, "share_near_a_fault": 0.38, "k_in_the_plane": [0.0, 0.0]}, "first_empty_level": {"shift_eV": -0.016, "share_near_a_fault": 0.41, "k_in_the_plane": [0.0, 0.0]}}, "r2SCAN": {"perfect_gap_eV": 1.64, "narrowing_eV": 0.023, "last_filled_level": {"shift_eV": 0.006, "share_near_a_fault": 0.38, "k_in_the_plane": [0.0, 0.0]}, "first_empty_level": {"shift_eV": -0.017, "share_near_a_fault": 0.41, "k_in_the_plane": [0.0, 0.0]}}, "TASK": {"perfect_gap_eV": 2.77, "narrowing_eV": 0.032, "last_filled_level": {"shift_eV": 0.009, "share_near_a_fault": 0.4, "k_in_the_plane": [0.0, 0.0]}, "first_empty_level": {"shift_eV": -0.024, "share_near_a_fault": 0.45, "k_in_the_plane": [0.0, 0.0]}}, "agreement_on_the_narrowing": "The methods agree on the sign. They span 0.009, or 35% of their mean size."}, "rise_in_an_electron's_potential_energy_across_the_fault_towards_the_cation_face_eV": {"r2SCAN": -0.079, "HSE06": -0.082, "PBEsol": -0.068, "LDA": -0.061}, "at_the_fault_r2SCAN": {"energy_for_each_cell_of_the_plane_meV": 11.4, "area_of_that_cell_ang2": 15.02, "on_the_coarser_mesh_mJ_per_m2": 12.3, "expansion_along_the_normal_ang": 0.011, "before_relaxing_mJ_per_m2": 12.3, "layers_by_cubic_or_hexagonal_stacking": "hhhhhhcchhhhhh", "nearest_inequivalent_atoms": [{"element": "S", "height_ang": -3.8, "stacking": "hexagonal", "neighbours_ang": "3 Cd at 2.544, 1 Cd at 2.550", "bader_charge_e": -0.94}, {"element": "Cd", "height_ang": -2.97, "stacking": "cubic", "neighbours_ang": "3 S at 2.544, 1 S at 2.551", "bader_charge_e": 0.94}, {"element": "S", "height_ang": -0.42, "stacking": "cubic", "neighbours_ang": "3 Cd at 2.545, 1 Cd at 2.551", "bader_charge_e": -0.94}, {"element": "Cd", "height_ang": 0.42, "stacking": "cubic", "neighbours_ang": "3 S at 2.545, 1 S at 2.550", "bader_charge_e": 0.94}, {"element": "S", "height_ang": 2.97, "stacking": "cubic", "neighbours_ang": "4 Cd at 2.547", "bader_charge_e": -0.94}, {"element": "Cd", "height_ang": 3.8, "stacking": "hexagonal", "neighbours_ang": "4 S at 2.547", "bader_charge_e": 0.94}]}, "perfect_crystal_r2SCAN": {"space_group": "P6_3mc (186)", "unstrained_cell_to_which_the_indices_refer": {"a_ang": 4.164, "b_ang": 4.164, "c_ang": 6.765, "alpha": 90.0, "beta": 90.0, "gamma": 120.0}, "bulk_modulus_at_fixed_shape_and_sites_GPa": 60, "unstrained_gap_eV": 1.64, "atoms": [{"element": "S", "neighbours_ang": "3 Cd at 2.544, 1 Cd at 2.550", "bader_charge_e": -0.95}, {"element": "Cd", "neighbours_ang": "3 S at 2.544, 1 S at 2.550", "bader_charge_e": 0.95}]}, "structure_r2SCAN": {"space_group": "R3m (160)", "cell_ang": [[4.164, 0.0, 0.0], [2.082, 3.606, 0.0], [-2.082, -1.202, 47.368]], "atoms_ang": ["Cd 0.000 0.000 -0.005", "S 0.000 0.000 2.545", "Cd 4.164 2.404 3.378", "S 4.164 2.404 5.928", "Cd 0.000 0.000 6.761", "S 0.000 0.000 9.311", "Cd 4.164 2.404 10.144", "S 4.164 2.404 12.694", "Cd 0.000 0.000 13.527", "S 0.000 0.000 16.076", "Cd 4.164 2.404 16.910", "S 4.164 2.404 19.459", "Cd 0.000 0.000 20.291", "S 0.000 0.000 22.842", "Cd 2.082 1.202 23.678", "S 2.082 1.202 26.228", "Cd 4.164 2.404 27.065", "S 4.164 2.404 29.615", "Cd 2.082 1.202 30.448", "S 2.082 1.202 32.998", "Cd 4.164 2.404 33.831", "S 4.164 2.404 36.381", "Cd 2.082 1.202 37.214", "S 2.082 1.202 39.764", "Cd 4.164 2.404 40.597", "S 4.164 2.404 43.146", "Cd 2.082 1.202 43.980", "S 2.082 1.202 46.529"]}, "run_times": ["r²SCAN relaxation of the perfect crystal, in the DFT code (4 atoms): 13 s on 8 vCPUs (AMD EPYC).", "r²SCAN relaxation of a fault, with single points of it and of the perfect crystal, in the DFT code (28 atoms): 84 s on 16 vCPUs (AMD EPYC).", "HSE06 single points on r²SCAN's structures, in the DFT code (28 atoms): 49 s on one H200.", "PBEsol search for the perfect crystal's volume, in the DFT code (4 atoms): 5 s on 8 vCPUs (AMD EPYC).", "PBEsol single points on r²SCAN's structures, in the DFT code (28 atoms): 31 s on 16 vCPUs (AMD EPYC).", "LDA search for the perfect crystal's volume, in the DFT code (4 atoms): 4 s on 8 vCPUs (AMD EPYC).", "LDA single points on r²SCAN's structures, in the DFT code (28 atoms): 28 s on 16 vCPUs (AMD EPYC).", "TASK single points on r²SCAN's structures, in the DFT code (28 atoms): 85 s on 16 vCPUs (AMD EPYC).", "r²SCAN single points with the RPA's energy, on short unrelaxed cells, in the DFT code (16 atoms): 107 s on one H200."]}